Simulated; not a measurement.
{"formula": "Sc2Co", "space_group": "I4/mcm", "property": "relaxed structure and ground state", "method": {"name": "B3LYP", "program": "dft", "in_general": "The crystal is relaxed with density functional theory in a plane-wave PAW code, using B3LYP, a hybrid functional that was fitted to molecules, with a fifth of exact exchange, with spin. DFT starts from a learned potential's guess (PET-MAD or PET-OMat) where that lies near the starting structure, and from the starting structure too where the guess goes far. A few collinear magnetic orders are tried wherever a moment survives, and the relaxation keeps the starting symmetry unless such an order lowers it. All this is at 0 K, for perfectly ordered crystals, without zero-point energy, spin–orbit coupling, a Hubbard U or long-range dispersion forces. Here r²SCAN relaxes each crystal first and searches its magnetic orders. B3LYP then relaxes it again on a coarser k-mesh, and its energy is corrected to the usual mesh by the change that r²SCAN shows between the two. In HSE06, where we tested it, that leaves an error of about 2 meV per atom in an insulator, and up to 20 in a metal. Where both functionals give a crystal no moments and a gap of over 0.15 eV, and r²SCAN shows that the coarser mesh displaces its structure, that is corrected in the same way.", "caveats": ["In a magnetic alloy or element, B3LYP has several states of the d orbitals, and one of lower symmetry may lie below this one. In our tests in HSE06 one did in four of eight such metals, by 0.04 to 0.21 eV per atom.", "The hcp Co that was compared keeps the crystal's symmetry. In our tests in HSE06, a state of its d orbitals with lower symmetry lay up to 0.11 eV per atom below that, though still above fcc Co."]}, "notes": ["In a magnetic alloy or element, B3LYP has several states of the d orbitals, and one of lower symmetry may lie below this one. In our tests in HSE06 one did in four of eight such metals, by 0.04 to 0.21 eV per atom.", "B3LYP began from r²SCAN's result, and ran on a coarser k-mesh. Its energy is corrected to the usual mesh by the change that r²SCAN shows between the two, which in a metal leaves it uncertain by 5 to 20 meV per atom.", "The hcp Co that was compared keeps the crystal's symmetry. In our tests in HSE06, a state of its d orbitals with lower symmetry lay up to 0.11 eV per atom below that, though still above fcc Co."], "structure": {"cell": {"a": 6.362, "c": 5.786}, "sites": [["Sc", "8h", 0.1807, 0.6807, 0], ["Co", "4a", 0, 0, 0.25]], "relaxed_in": "B3LYP", "starting_structure": "a measured one from the Crystallography Open Database", "before_relaxation": {"space_group": "I4/mcm", "cell": {"a": 6.377, "c": 5.618}, "sites": [["Sc", "8h", 0.1744, 0.6744, 0], ["Co", "4a", 0, 0, 0.25]]}}, "values": {"volume_Å3_per_atom": 19.51, "density_g_per_cm3": 4.22, "formation_energy_eV_per_atom": -0.188, "band_gap_eV": 0.0, "magnetic_order": "antiferromagnetic", "net_spin_moment_μB_per_formula_unit": 0.0, "largest_atomic_spin_moment_μB": 1.3}, "measured": ["Measured at an unlisted temperature: a = 6.377 Å and c = 5.618 Å (Havinga et al., Journal of the Less-Common Metals 27, 169, 1972; COD 1524513). The relaxed volume is 2.5% larger. In the measured cell, the relaxed fractional coordinates put every atom within 0.06 Å of its measured place."], "notes_on_the_results": {"notes": ["Relaxed Sc₂Co: space group I4/mcm, 6 atoms in the primitive cell, 19.51 Å³ per atom, 4.22 g/cm³", "Neighbours: Sc has 4 Co at 2.75 Å and 11 Sc at 3.15 to 3.70 Å. Co has 8 Sc at 2.75 Å and 2 Co at 2.89 Å.", "Formation energy: −0.188 eV per atom, from hcp Sc (space group P6_3/mmc, ferromagnetic in the lowest state that our search found in B3LYP, unlike the real metal) and ferromagnetic fcc Co (space group Fm-3m; B3LYP puts this form 191 meV per atom lower than hcp Co).", "Magnetism: antiferromagnetic, with no net moment. Spins are opposed in all of the Co–Co pairs at 2.89 Å. The spins form alternating (001) layers, 2.9 Å apart. The moments within atomic spheres, whose radii are about 0.4 of each atom's shortest bond and so grow with it, are Co ±1.30 μB. This order is the lowest that a search in r²SCAN found from 17 collinear starts.", "r²SCAN had relaxed the crystal to 18.74 Å³ per atom.", "Band gap (B3LYP): none, so it is a metal."]}, "run_times": {"this_calculation": ["r²SCAN single point, 26 runs: from 3 s (6 atoms, 7×7×7 k-mesh, light settings) to 74 s (6 atoms, 7×7×7 k-mesh, spin-polarised, light settings) on 4 vCPUs, summing to 8.8 min.", "r²SCAN single point, 3 runs (12 atoms, spin-polarised): from 11 s (144 k-points, light settings) to 23 s (384 k-points) on 16 vCPUs, summing to 56 s.", "r²SCAN single point (12 atoms, 144 k-points, spin-polarised, light settings): 3 s on one H100 GPU.", "r²SCAN relaxation (6 atoms, 7×7×7 k-mesh, spin-polarised, 5 steps): 14 s on 16 vCPUs (AMD EPYC).", "r²SCAN relaxation (12 atoms, 180 k-points, spin-polarised, 5 steps): 4 s on one H100 GPU.", "r²SCAN relaxation (6 atoms, 7×7×7 k-mesh, spin-polarised, 5 steps): 31 s on 4 vCPUs (AMD EPYC 9R45).", "B3LYP single point, 4 runs (spin-polarised): from 3.7 min (6 atoms, 108 k-points) to 13 min (12 atoms, 54 k-points) on 16 vCPUs, summing to 31 min.", "B3LYP relaxation, 2 runs (spin-polarised, 6 steps): 6.4 min (6 atoms, 108 k-points) and 18 min (12 atoms, 54 k-points) on 16 vCPUs (Intel Xeon).", "Together these used 16 vCPU-hours and 7 s of an H100."]}}